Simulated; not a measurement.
{"formula": "BaMn2(P2O7)2", "space_group": "P-1", "property": "core-level binding energy in X-ray photoemission", "of": {"line": "Ba 3d5/2"}, "method": {"name": "r²SCAN+U (U = 1.7 eV on Mn) without the valence electrons' spin–orbit coupling, with a core electron taken out of one atom in a supercell of 84 atoms, and the valence electrons relaxed (ΔSCF)", "program": "dft", "known_error": "We have set no line with a U against a measurement. Without one, r²SCAN's own energies in crystals with a gap were usually too high, by up to 1.3 eV for a 1s line and 3.8 for others."}, "notes": ["The spins were started in the crystal's antiferromagnetic order.", "Counted from the valence band's top, an energy tells as much of that top as of the atom's charge, and a spectrum that is counted from the Fermi level would lie higher.", "The energies are the calculation's own, with no measured line to set their scale. In the supercell, the DFT code's search for a lower state of the electrons was off. Satellites, vibrations and surfaces are left out.", "The remaining notes are on the crystal's structure and ground state.", "In our tests on oxides, the gap in r²SCAN with a U missed measured ones by 0.5 eV on average, and was about as often too wide as too narrow.", "r²SCAN+U can choose the wrong magnetic order, or give one to a crystal that really has none."], "values": {"binding_energy_from_the_valence_band_top_eV": 777.83, "counted_from": "the valence band's top"}, "structure": {"cell": {"a": 6.038, "b": 6.101, "c": 8.196, "alpha": 96.87, "beta": 100.2, "gamma": 105.08}, "sites": [["Ba", "1a", 0, 0, 0], ["Mn", "2i", 0.3798, 0.6918, 0.2324], ["P", "2i", 0.1764, 0.4697, 0.8028], ["P", "2i", 0.4797, 0.2448, 0.3356], ["O", "2i", 0.0726, 0.6872, 0.269], ["O", "2i", 0.2028, 0.647, 0.9546], ["O", "2i", 0.2558, 0.6036, 0.6566], ["O", "2i", 0.3164, 0.3664, 0.2372], ["O", "2i", 0.3288, 0.3059, 0.836], ["O", "2i", 0.4339, 0.0157, 0.2172], ["O", "2i", 0.4532, 0.2299, 0.5105]], "relaxed_in": "r²SCAN+U (U = 1.7 eV on Mn)", "starting_structure": "a guess, made by putting other elements into another crystal's structure, and relaxing or resizing it with learned potentials"}, "ground_state": {"method": "r²SCAN+U", "program": "dft", "energy_above_hull_meV_per_atom": 0, "magnetic_order": "antiferromagnetic"}, "notes_on_the_results": {"notes": ["The same calculation in plain r²SCAN gives 778.34 eV.", "The hole leaves the supercell charged. The DFT code adds 0.58 eV for its periodic images, with the electrons' permittivity of 2.9 to 3.9 that it gives in PBEsol+U."]}, "run_times": {"this_property": ["r²SCAN+U single point (21 atoms, 48 k-points, spin-polarised): 30 s on 16 vCPUs (Intel Xeon).", "PBEsol+U DFPT permittivity and Born charges with their ground state (21 atoms, 75 k-points, further k-points of its own for the field's response, spin-polarised): 1.9 min on 16 vCPUs (Intel Xeon).", "pydefect, image-charge correction: 1 s on 4 vCPUs (AMD EPYC).", "r²SCAN+U ΔSCF core-level binding energy from a ground state and a core-hole run (84 atoms, 12 k-points, spin-polarised): 8.2 min on 16 vCPUs (Intel Xeon).", "r²SCAN single point (21 atoms, 48 k-points, spin-polarised): 46 s on 16 vCPUs (Intel Xeon).", "r²SCAN ΔSCF core-level binding energy from a ground state and a core-hole run (84 atoms, 12 k-points, spin-polarised): 11 min on 16 vCPUs (Intel Xeon).", "Together these used 6.1 vCPU-hours."]}}